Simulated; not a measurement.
{"formula": "C2H6KN4O4P", "space_group": "Fdd2", "property": "lattice thermal conductivity", "of": {"temperature_K": 600}, "method": {"name": "the phonons' Boltzmann equation with three-phonon, four-phonon and isotope scattering, and wave-like tunnelling between branches, on forces from r²SCAN+rVV10", "program": "The DFT code, phono3py 4.13 and FourPhonon 1.3, with our own scripts for the force constants", "known_error": "In our tests near 300 K, some in PBEsol, crystals that were too anharmonic for this method or had imaginary modes came out at 0.3 to 4 times the measured value."}, "notes": ["The crystal is taken as perfectly ordered, and any mixing of its elements on one kind of site, as in a solid solution, would usually lower the conductivity, and greatly if their masses differ widely.", "An element's sites are numbered in the order in which the structure lists them.", "Wavevectors q are in the reciprocal axes of the conventional cell.", "The remaining notes are on the crystal's structure and ground state.", "The gap in r²SCAN+rVV10 is typically 20 to 30% too narrow, by our tests."], "caution": "Some of these results are doubtful; see the notes after them.", "structure": {"cell": {"a": 10.336, "b": 12.542, "c": 10.842}, "sites": [["K", "8a", 0, 0, -0.0043], ["C", "16b", 0.0821, 0.1377, 0.7138], ["P", "8a", 0, 0, 0.3133], ["O", "16b", 0.0178, 0.3607, 0.28], ["O", "16b", 0.032, 0.1003, 0.245], ["N", "16b", 0.0981, 0.2987, 0.9497], ["N", "16b", 0.1219, 0.2288, 0.6562], ["H", "16b", 0.0281, 0.2941, 0.8848], ["H", "16b", 0.0669, 0.2939, 0.679], ["H", "16b", 0.1132, 0.4796, 0.2327]], "relaxed_in": "r²SCAN+rVV10", "starting_structure": "a calculated one from the Materials Project"}, "values": {"conductivity_W_per_m_K": null}, "ground_state": {"method": "r²SCAN+rVV10", "program": "dft", "energy_above_hull_meV_per_atom": 30, "magnetic_order": "none"}, "notes_on_the_results": {"notes": ["The conductivity isn't settled, since the calculation gives its phonons a mean width of 29.4% of their frequencies, counting none as over 100%, which is too wide for the method, whose limit is 8%. That width may be the method's error, since the crystal has stiff bonds, with phonons up to 3572 cm⁻¹, and where such bonds swing, as in a molecular ion, this method can overstate four-phonon scattering. Without four-phonon scattering, whose calculated rates are unsure once they are so high, the mean width would be 6.3%. The fitted force constants give no imaginary phonon.", "The solution itself came to 1.39 W/(m K), as a mean over directions. That and the figures below may be far off, and count as no values. In our tests, crystals that were too anharmonic mostly came out at 0.4 to 0.9 times their measured conductivities, but CuI at 4 times. The force constants were fitted to the forces in 70 randomly displaced supercells, with Born charges found by perturbation theory with r²SCAN.", "By direction, the solution came to 1.51 W/(m K) along a, 1.59 along b and 1.09 along c.", "The heat capacity is 2.90 MJ/(m³ K). In displacements as large as classical thermal motion's, the cubic forces are 19% of the harmonic ones. The strongest bonds set that figure, which says little of a loosely held atom. Over all the modes, most of which carry little heat, the phonons' widths are on average 29.4% of their frequencies, and would be 6.3% without four-phonon scattering. Four-phonon collisions make 44% of the scattering of those that carry the heat.", "Half of the heat is carried by phonons below 50 cm⁻¹, and nine tenths below 177, in a spectrum that reaches 3572 and whose widest gap runs from 1729 to 3263. Half is carried by free paths of over 1.4 nm, in modes that hold 0.60% of the heat capacity. Half is carried by phonons that are faster than 2.5 km/s, and half by those that live longer than 0.56 ps. These medians follow whichever modes still carry the heat, so more scattering can raise them.", "By frequency, in steps of 50 cm⁻¹ from zero, the shares of the heat are 55, 27, 7, 2, 1, 1, 0, 1 and 2%, with 5% above 450. By branch, counted from the lowest at each wavevector, the first 6 carry 18, 31, 22, 5, 2 and 1%, and the other 102 together 22%.", "These are the 8 modes with the largest shares of the heat on this mesh of 180 wavevectors, each with its number of equivalent wavevectors, its frequency, speed and lifetime, and their joint share: branch 3 at q = (0, 1/3, 0), ×2, 50 cm⁻¹, 5.1 km/s, 1.5 ps, 6.7%; branch 2 at q = (1/5, 1/3, 1/3), ×8, 45 cm⁻¹, 2.5 km/s, 1.6 ps, 5.5%; branch 3 at q = (1/5, 0, 0), ×2, 31 cm⁻¹, 4.7 km/s, 2.0 ps, 4.7%; branch 3 at q = (0, 0, 1/3), ×2, 44 cm⁻¹, 4.1 km/s, 1.4 ps, 4.6%; branch 2 at q = (0, 0, 1/3), ×2, 30 cm⁻¹, 2.5 km/s, 3.1 ps, 4.0%; branch 2 at q = (1/5, 1/3, 0), ×4, 32 cm⁻¹, 2.7 km/s, 1.5 ps, 3.0%; branch 2 at q = (0, 1/3, 1/3), ×4, 39 cm⁻¹, 2.5 km/s, 1.4 ps, 2.7%; branch 2 at q = (1/5, 0, 1/3), ×4, 30 cm⁻¹, 2.8 km/s, 1.1 ps, 2.7%. The modes nearest Γ also stand for the longer waves that the mesh misses, so their shares, and those of the lowest frequencies, depend on the mesh. The four-phonon rates are sampled at random, so the lifetime and share of a mode that is scattered mostly that way can be far off.", "It would be 12% higher without four-phonon scattering, the same with one isotope of each element, and the same by relaxation times. Tunnelling between modes gives 90% of it, or 1.3 W/(m K), which is left out of the shares of the heat above. In grains of 100 nm, whose walls scatter every phonon, it is 1.39 W/(m K), or 100% as much. That includes 1.3 W/(m K) of tunnelling, which was calculated again with the walls' scattering added to the modes' widths. Of the heat in those grains, tunnelling aside, half is carried below 50 cm⁻¹ and nine tenths below 182, and the lowest three branches carry 69%. With tunnelling, the conductivity within such a grain is 1.50 W/(m K) along a, 1.58 along b and 1.08 along c. Tunnelling isn't calculated again for the mean values without four-phonon scattering and with one isotope of each element, but is held at 1.3 W/(m K).", "By the fitted force constants, the lowest optical mode at Γ is 56 cm⁻¹, with 69% of its kinetic energy on O (45% on O2 and 24% on O1) and 11% on P; and the lowest mode of the waves that double the cell, at the zone-boundary point q = (0, 1, 0), is 31 cm⁻¹, with 41% of its kinetic energy on O (32% on O2), 25% on N (15% on N2 and 10% on N1) and 21% on P. Under 40 cm⁻¹ the fit can be off by tens of cm⁻¹, and can hide a weak instability. A mode can be low because its atoms are heavy, so these shares needn't show which atom is held most loosely.", "At 600 K its phonons are strongly damped. Heat then also shifts their frequencies, which is left out, and can change the value by a third or more. The widths and the four-phonon share may be too high, and the conductivity too low, since the crystal has stiff bonds, with phonons up to 3572 cm⁻¹, and where such bonds swing, as in a molecular ion, this method can overstate four-phonon scattering. Hydrogen's zero-point motion is large, and its effect on the force constants is left out. In our test, r²SCAN gave LiH 1.5 times its measured conductivity, and NaH 3 times a pressed pellet's.", "A separate calculation of its harmonic spectrum, by frozen waves, found no imaginary mode at its own wavevectors."]}, "run_times": {"this_property": ["Drawing of randomly displaced supercells: 4 s on 4 vCPUs (AMD EPYC).", "r²SCAN+rVV10 single point, 74 runs: from 7 s (108 atoms, 4 k-points) to 24 s (180 atoms, 6 k-points) on 16 vCPUs, summing to 16 min.", "r²SCAN DFPT permittivity and Born charges with their ground state (36 atoms, 3×3×3 k-mesh, further k-points of its own for the field's response): 13 s on 16 vCPUs (AMD EPYC).", "phono3py and FourPhonon, phonon Boltzmann transport with three-phonon scattering and randomly sampled four-phonon processes, after a fit of force constants to given forces (36 atoms, 180 three-phonon q-points): 12 min on 16 vCPUs (AMD EPYC).", "Together these used 7.5 vCPU-hours."]}}